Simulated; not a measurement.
{"formula": "Li3CuF6", "space_group": "Pna2_1", "property": "Bader charges", "method": {"name": "r²SCAN, with Bader's analysis of the density", "program": "our DFT code", "known_error": "In our tests on over 100 crystals, our DFT code's and VASP's mean charges of an element differed by 0.01 e in the median, and by about 0.3 e at most, in perchlorates, where our DFT code's match a calculation with all the electrons."}, "notes": ["A Bader charge is not an oxidation state: in a salt it's usually smaller, and in an alloy it also counts how the atoms share the space.", "Our own script averages the atoms' charges, and gives any maximum of the density on a bond between two like atoms of a non-metal or metalloid to those atoms.", "The remaining notes are on the crystal's structure and ground state.", "r²SCAN can choose the wrong magnetic order, or give one to a crystal that really has none."], "caution": "The crystal's structure or ground state is in some doubt; see the notes after the results.", "structure": {"cell": {"a": 9.519, "b": 8.286, "c": 4.928}, "sites": [["Li", "4a", 0.1036, 0.0515, 0], ["Li", "4a", 0.1245, 0.6377, 0.4885], ["Li", "4a", 0.149, 0.4466, 0.9926], ["Cu", "4a", 0.1288, 0.2599, 0.4945], ["F", "4a", 0.0128, 0.4174, 0.6691], ["F", "4a", 0.0241, 0.0935, 0.6512], ["F", "4a", 0.0228, 0.2554, 0.1711], ["F", "4a", 0.2289, 0.4381, 0.3478], ["F", "4a", 0.2399, 0.2653, 0.8102], ["F", "4a", 0.2469, 0.1103, 0.3137]], "relaxed_in": "r²SCAN", "starting_structure": "a calculated one from the Materials Project"}, "values": {"mean_charges_e": {"Li": 0.92, "Cu": 1.76, "F": -0.75}, "mean_basin_volumes_Å3": {"Li": 2.9, "Cu": 7.0, "F": 13.6}}, "ground_state": {"method": "r²SCAN", "program": "our DFT code", "energy_above_hull_meV_per_atom": 0, "magnetic_order": "ferromagnetic"}, "notes_on_the_results": {"notes": ["The remaining notes are on the crystal's structure and ground state.", "Without a U, the gap in r²SCAN of a compound with moments on an open d shell can be several times too narrow."]}, "run_times": {"this_property": ["Our DFT code, r²SCAN single point with Bader charges (40 atoms, 112 k-points, spin-polarised): 2.0 min on 16 vCPUs (Intel Xeon)."]}}